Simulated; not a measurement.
{"formula": "AgPb4O4Cl", "space_group": "P4/n", "property": "surface energy and band edges", "of": {"face": "(1 0 1)", "terminations": ["Pb, with Pb at 0.82 Å beneath it as cut", "Pb, with OCl at 0.48 Å and AgPb at 0.85 Å beneath it as cut"]}, "method": {"name": "r²SCAN+rVV10 on a slab, with HSE06 for the band edges that are marked so", "program": "dft", "known_error": "In our tests on ten faces, ionisation energies were on average 0.4 eV off in HSE06 and 0.8 in r²SCAN, and up to 1.1 and 1.7 too low (MgO), and seven faces' affinities 0.3 and 0.4 eV off on average, and up to 0.9 and 1.2; the surface energy is untested."}, "notes": ["Layers, chains or molecules can stay where the learned potential left them, with forces under the limit, so the outer atoms' moves are unsure.", "The cut isn't flat, but goes round some atoms.", "The slab's two sides differ, so its energy and stress are their means, and any pair of numbers is in the order of the terminations.", "The slab is bare and stoichiometric. A learned potential (PET-OMat) chose its cut and starting positions, from which r²SCAN+rVV10 relaxed it, with its middle held. A reconstruction may have been missed.", "The remaining notes are on the crystal's structure and ground state.", "r²SCAN+rVV10 puts Cu's and Ag's filled d levels too high, so such a compound's gap is typically 0.8 to 1.5 eV too narrow, and can close.", "With spin–orbit coupling a gap in r²SCAN+rVV10 is usually too narrow, so it needn't be nearer the real one than the gap without."], "caution": "Some of these results are doubtful; see the notes after them.", "structure": {"origin_choice": 2, "cell": {"a": 8.156, "c": 6.251}, "sites": [["Ag", "2c", 0.25, 0.25, 0.0873], ["Pb", "8g", 0.063, 0.603, 0.2357], ["O", "8g", 0.0069, 0.8412, 0.081], ["Cl", "2c", 0.25, 0.25, 0.4943]], "relaxed_in": "r²SCAN+rVV10", "starting_structure": "a measured one from the Crystallography Open Database", "slab": {"atoms": 100, "thickness_A": 24.8, "surface_cell": {"a": 8.16, "b": 10.28, "gamma": 90.0}}}, "values": {"mean_surface_energy_J_per_m2": 0.5, "ionisation_energy_eV": [4.99, 5.68], "electron_affinity_eV": [2.5, 3.19], "ionisation_energy_hse06_eV": [5.26, 5.98], "electron_affinity_hse06_eV": [2.24, 2.96], "mean_tensile_surface_stress_averaged_over_directions_N_per_m": 0.3, "outer_atoms_move_out_from_slab_middle_A": [{"Pb": -0.25}, {"Pb": -0.18}]}, "ground_state": {"method": "r²SCAN+rVV10", "program": "dft", "energy_above_hull_meV_per_atom": 11, "magnetic_order": "none"}, "notes_on_the_results": {"notes": ["Relaxing moves Cl atoms by up to 1.8 Å, so the values are of a face that has rearranged, and may no longer end as it was cut.", "The cut breaks 2.4 Ag–O (2.46 Å) and 2.4 Pb–O (2.22 Å) bonds per nm², besides 7.2 Pb–Cl (3.29 Å) contacts, for the two new faces together.", "The values leave out spin–orbit coupling, which takes the crystal's gap from 2.49 to 2.39 eV, and can move both band edges."]}, "run_times": {"this_property": ["The learned potential PET-OMat, first guess at the structure, which DFT may not use (20 atoms): 8 s on 4 vCPUs (AMD EPYC).", "The learned potential PET-OMat, screening and relaxations of candidate slabs, 3 runs (at most 128 atoms): from 1.8 min (1 face) to 13 min (15 faces) on 16 vCPUs, summing to 17 min.", "r²SCAN+rVV10 relaxation in a fixed cell, 6 runs (cell with vacuum): from 15 s (40 atoms, 4 k-points, 5 steps) to 1.7 min (100 atoms, 4 k-points, 7 steps) on 16 vCPUs, summing to 4.4 min.", "r²SCAN+rVV10 single point, 9 runs (cell with vacuum): from 10 s (40 atoms, 4 k-points) to 71 s (100 atoms, 6 k-points) on 16 vCPUs, summing to 5.0 min.", "r²SCAN+rVV10 single point, 4 runs: from 12 s (20 atoms, 36 k-points) to 22 s (40 atoms, 4 k-points, cell with vacuum) on 4 vCPUs (AMD EPYC), summing to 66 s.", "r²SCAN+rVV10 single point with band energies, 3 runs (cell with vacuum): from 42 s (60 atoms, 9 k-points, bands at 11 k-points) to 2.7 min (100 atoms, 6 k-points, bands at 17 k-points) on 16 vCPUs, summing to 4.2 min.", "r²SCAN+rVV10 single point with band energies, 2 runs (20 atoms, bands at 1 k-point): 11 s (16 k-points) and 12 s (36 k-points) on 4 vCPUs (AMD EPYC).", "HSE06 single point with band energies (20 atoms, 36 k-points, bands at 3 k-points): 39 s on 16 vCPUs (AMD EPYC).", "HSE06 single point, 3 runs (4 k-points, cell with vacuum): from 36 s (40 atoms) to 2.1 min (60 atoms) on 16 vCPUs (AMD EPYC), summing to 4.1 min.", "Together these used 9.6 vCPU-hours.", "These runs were for 3 cuts of its faces together."]}}